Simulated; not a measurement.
{"formula": "PrNd4N5", "space_group": "I4", "property": "relaxed structure and formation energy", "method": {"name": "r²SCAN", "program": "our DFT code", "known_error": "On compounds of trivalent lanthanides with 4f in the core in our tests, it missed measured volumes by 1.5% and five formation enthalpies by 0.1 eV per atom on average. Its competing phases and elements may have used any of our builds. Put on one zero, their energies agreed within 0.13 meV per atom in nine of ten, but about one magnetic run in fifty ended in another state."}, "notes": ["A learned potential took the relaxation's first steps, and DFT finished it. No distortion of lower symmetry was looked for, except any that an order of spins or orbitals brings, so the crystal may be unstable against one.", "The hull is built from a list of measured and predicted phases of these elements, in the same method. Most of those were relaxed by a learned potential and then loosely by DFT, which in a few left the potential's cell as it was.", "A label such as N1 counts that element's sites, in the structure's order.", "Our list of phases has no other structure of this formula, so none was compared.", "Pr and Nd are calculated as trivalent, with their 4f electrons held in the core, so those moments and levels are left out. Their PAW files are pslibrary's, regenerated with an added f projector that was set by agreement with VASP.", "Holding 4f in the core leaves false steps in formation energy from one lanthanide to the next. The energy above the hull mostly cancels these steps. A frozen 4f shell overstates the lanthanides' contraction. In our r²SCAN tests against measured cells, insulators' volumes were typically 2% too large with Pr or Nd and 1 to 2% too small with Dy to Tm, against 0.5% too large with Y, La or Lu."], "caution": "Some of these results are doubtful; see the notes after them.", "structure": {"cell": {"a": 8.153, "c": 5.195}, "sites": [["Pr", "2a", 0, 0, 0], ["Nd", "8c", 0.0998, 0.3004, 0.4993], ["N", "2a", 0, 0, 0.5153], ["N", "8c", 0.1006, 0.3017, 0.0184]], "relaxed_in": "r²SCAN", "before_relaxation": {"source": "a calculated one from the Alexandria database", "space_group": "I4", "cell": {"a": 8.163, "c": 5.212}, "sites": [["Pr", "2a", 0, 0, 0], ["Nd", "8c", 0.0998, 0.3003, 0.4993], ["N", "2a", 0, 0, 0.5171], ["N", "8c", 0.1004, 0.3015, 0.02]]}}, "values": {"formation_energy_eV_per_atom": -1.573, "energy_above_hull_meV_per_atom": 0, "band_gap_eV": 0.18, "gap_is_direct": false, "least_direct_gap_eV": 0.21, "density_g_per_cm3": 7.58, "volume_Å3_per_atom": 17.27, "magnetic_order_without_4f_moments": "none", "dimensions_of_bonding": 3, "is_polar": true, "nearest_neighbours_Å": {"Nd–N": 2.5, "Pr–N": 2.52}, "neighbours": {"Pr": "6 N (1 at 2.52, 4 at 2.60 and 1 at 2.68 Å) and 12 Nd (4 at 3.65 and 8 at 3.66 Å) [PrN₆ octahedron]", "Nd": "6 N at 2.50 to 2.70 Å, 9 Nd (1 at 3.64, 2 at 3.65 and 6 at 3.66 Å) and 3 Pr (1 at 3.65 and 2 at 3.66 Å) [NdN₆ octahedron]", "N1": "2 Pr at 2.52 and 2.68 Å and 4 Nd at 2.58 Å", "N2": "5 Nd at 2.50 to 2.70 Å and 1 Pr at 2.60 Å"}, "lowest_mixture_of_other_formulas": [{"formula": "NdN", "space_group": "Fm-3m", "share_of_atoms": 0.6, "formation_energy_eV_per_atom": -1.59, "structure_is_from": "the Materials Project"}, {"formula": "PrNdN2", "space_group": "R-3m", "share_of_atoms": 0.4, "formation_energy_eV_per_atom": -1.545, "structure_is_by_analogy": true}], "energy_above_that_mixture_meV_per_atom": -1}, "notes_on_the_results": {"notes": ["With a gap as narrow as this crystal's, r²SCAN can put the wrong valley lowest, as it does in Ge.", "Through its 6 N, Pr shares edges with 12 Nd, and corners with 2 Pr (Pr–N–Pr 180°) and 4 Nd. Through its 6 N, Nd shares edges with 3 Pr and 9 Nd, and corners with 1 Pr and 5 Nd (Nd–N–Nd 176 to 179°).", "The formation energy is relative to double hcp Pr, double hcp Nd and N₂ molecules.", "No moments survive from a start with parallel spins.", "The band gap is indirect, from a point near k = (0.06, 0.04, 0) to the zone-boundary point k = (1, 0, 0). The least direct gap lies at the zone-boundary point k = (1, 0, 0). Here k is in the reciprocal axes of the conventional cell.", "In r²SCAN, a gap as narrow as this crystal's is often half the real one, or less."]}, "run_times": {"relaxation_and_ground_state": ["The learned potential PET-OMat, first guess at the structure, which DFT may not use (10 atoms): 9 s on 4 vCPUs (AMD EPYC).", "Our DFT code, r²SCAN single point, 4 runs (10 atoms): from 5 s (81 k-points, spin-polarised, light settings) to 8 s (256 k-points) on 4 vCPUs (AMD EPYC), summing to 25 s.", "Our DFT code, r²SCAN relaxation, 2 runs (10 atoms, 108 k-points): 11 s (8 steps) and 16 s (4 steps) on 4 vCPUs (AMD EPYC).", "Our DFT code, r²SCAN relaxation (10 atoms, 256 k-points, 2 steps): 8 s on 16 vCPUs (Intel Xeon).", "Our DFT code, r²SCAN single point with band energies (10 atoms, 160 k-points, bands at 112 k-points): 6 s on 16 vCPUs (AMD EPYC).", "Our DFT code, r²SCAN single point with band energies, 3 runs (10 atoms, 160 k-points): from 7 s (bands at 22 k-points) to 12 s (bands at 13 k-points) on 4 vCPUs (AMD EPYC), summing to 30 s.", "Together these used 9.8 vCPU-minutes."]}}